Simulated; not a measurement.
{"formula": "Sr3LaRhO6", "space_group": "R-3c", "property": "lattice thermal conductivity", "of": {"temperature_K": 600}, "method": {"name": "the phonons' Boltzmann equation with three-phonon, four-phonon and isotope scattering, and wave-like tunnelling between branches, on forces from r²SCAN", "program": "The DFT code, phono3py 4.13 and FourPhonon 1.3, with our own scripts for the force constants", "known_error": "In our test of r²SCAN near 300 K on 7 crystals with such strongly damped phonons, it was typically a factor of 1.4 from the measured value, and mostly too low."}, "notes": ["The crystal is taken as perfectly ordered, and any mixing of its elements on one kind of site, as in a solid solution, would usually lower the conductivity, and greatly if their masses differ widely.", "The conductivity is a mean over directions, for the perfect lattice as it is at 0 K, whether or not that survives to this temperature.", "The force constants were fitted to the forces in 64 randomly displaced supercells, with Born charges found by perturbation theory with r²SCAN.", "The strongest bonds set the cubic forces' share, which says little of a loosely held atom.", "The carriers' medians are weighted by the heat that each mode carries, and that of the free path needn't be the product of the other two. These medians follow whichever modes still carry the heat, so more scattering can raise them.", "Branches are counted from the lowest at each wavevector.", "The phonons' mesh has 375 wavevectors, and a listed mode's share of the heat is that of all its equivalent wavevectors together. The modes nearest Γ also stand for the longer waves that the mesh misses, so their shares, and those of the lowest frequencies, depend on the mesh.", "Tunnelling between branches is in the conductivity, and is left out of the shares of the heat and of the medians.", "Wavevectors q are in the reciprocal axes of the conventional cell.", "The remaining notes are on the crystal's structure and ground state.", "In our tests on compounds of Rh, Ir, Pd, Pt or Au with oxygen or a halogen, the gap in r²SCAN was typically 30 to 50% narrower than HSE06's, which may itself be too wide."], "caution": "Some of these results are doubtful; see the notes after them.", "values": {"conductivity_W_per_m_K": 2.0, "conductivity_by_axis_W_per_m_K": {"a": 1.7, "b": 1.7, "c": 2.6}, "isotopically_pure_conductivity_W_per_m_K": 2.0, "conductivity_in_100_nm_grains_W_per_m_K": 1.8, "conductivity_by_axis_within_one_100_nm_grain_W_per_m_K": {"a": 1.5, "b": 1.5, "c": 2.3}, "frequency_below_which_heat_is_carried_in_100_nm_grains_cm-1": {"50%": 70, "90%": 228}, "percent_of_heat_by_the_lowest_three_branches_in_100_nm_grains": 59, "lattice_thermal_diffusivity_mm2_per_s": 0.75, "isochoric_heat_capacity_MJ_per_m3_K": 2.67, "heat_carriers": {"median_free_path_nm": 9.0, "median_speed_km_per_s": 2.7, "median_lifetime_ps": 3.0, "percent_of_heat_capacity_that_carries_half_the_heat": 0.84}, "frequency_below_which_heat_is_carried_cm-1": {"50%": 63, "90%": 214}, "percent_of_heat_by_frequency_cm-1": {"0 to 50": 38, "50 to 100": 36, "100 to 150": 10, "150 to 200": 5, "200 to 250": 3, "250 to 300": 1, "300 to 350": 1, "350 to 400": 1, "over 400": 4}, "percent_of_heat_by_branch": {"1": 20, "2": 23, "3": 22, "4": 4, "5": 7, "6": 1, "7 to 66": 24}, "modes_that_carry_the_most_heat": [{"branch": 3, "at": "q = (1/5, 0, 0)", "equivalent_wavevectors": 6, "frequency_cm-1": 40, "speed_km_per_s": 5.1, "lifetime_ps": 7.8, "percent_of_heat": 5.5}, {"branch": 3, "at": "q = (0, 0, 1/5)", "equivalent_wavevectors": 2, "frequency_cm-1": 36, "speed_km_per_s": 6.2, "lifetime_ps": 15, "percent_of_heat": 3.9}, {"branch": 2, "at": "q = (1/5, 0, 0)", "equivalent_wavevectors": 6, "frequency_cm-1": 25, "speed_km_per_s": 3.1, "lifetime_ps": 13, "percent_of_heat": 3.5}, {"branch": 1, "at": "q = (1/5, 0, 0)", "equivalent_wavevectors": 6, "frequency_cm-1": 21, "speed_km_per_s": 2.7, "lifetime_ps": 16, "percent_of_heat": 3.2}, {"branch": 3, "at": "q = (0, 1/5, 1/5)", "equivalent_wavevectors": 6, "frequency_cm-1": 52, "speed_km_per_s": 5.3, "lifetime_ps": 4.6, "percent_of_heat": 2.8}, {"branch": 3, "at": "q = (1/5, 0, 1/5)", "equivalent_wavevectors": 6, "frequency_cm-1": 55, "speed_km_per_s": 5.4, "lifetime_ps": 4.4, "percent_of_heat": 2.8}, {"branch": 2, "at": "q = (0, 1/5, 1/5)", "equivalent_wavevectors": 6, "frequency_cm-1": 31, "speed_km_per_s": 3.1, "lifetime_ps": 12, "percent_of_heat": 2.5}, {"branch": 2, "at": "q = (1/5, 0, 1/5)", "equivalent_wavevectors": 6, "frequency_cm-1": 30, "speed_km_per_s": 3.0, "lifetime_ps": 11, "percent_of_heat": 2.2}], "heat_capacity_weighted_anharmonic_linewidth_percent_of_frequency": 4.9, "cubic_forces_at_classical_thermal_displacements_percent_of_harmonic": 21, "four_phonon_percent_of_heat_carrying_phonons_scattering": 10, "tunnelling_percent_of_conductivity": 27}, "structure": {"cell": {"a": 9.831, "c": 11.695}, "sites": [["Sr", "18e", 0.3714, 0, 0.25], ["La", "6a", 0, 0, 0.25], ["Rh", "6b", 0, 0, 0], ["O", "36f", 0.0263, 0.1853, 0.395]], "relaxed_in": "r²SCAN", "starting_structure": "a guess, made by putting other elements into another crystal's structure, and relaxing or resizing it with learned potentials"}, "ground_state": {"method": "r²SCAN", "program": "dft", "energy_above_hull_meV_per_atom": 0, "magnetic_order": "none"}, "notes_on_the_results": {"notes": ["The conductivity would be 9% higher without four-phonon scattering, and unchanged in the relaxation-time approximation.", "Our own correction for the longest sound waves, which phono3py's mesh samples poorly, gives 10% of the conductivity.", "The grains' walls are taken to scatter every phonon. The conductivity in grains includes 0.54 W/(m K) of tunnelling, which was calculated again with the walls' scattering added to the modes' widths. The values by axis within one grain include tunnelling.", "Tunnelling isn't calculated again for the mean values without four-phonon scattering and with one isotope of each element, but is held at 0.54 W/(m K).", "By the fitted force constants, the lowest optical mode at Γ is 76 cm⁻¹, moving the atoms mostly perpendicular to c, with 67% of its kinetic energy on La and 23% on Sr; and the lowest mode of the waves that double the cell, at q = (1/2, 0, 1/2), is 58 cm⁻¹, moving the atoms mostly perpendicular to c, with 43% of its kinetic energy on Sr, 37% on La and 12% on O. A mode can be low because its atoms are heavy, so these shares needn't show which atom is held most loosely.", "At 600 K its phonons are strongly damped. Heat then also shifts their frequencies, which is left out, and can change the value by a third or more.", "A separate calculation of its harmonic spectrum, by frozen waves, found no imaginary mode at its own wavevectors."]}, "run_times": {"this_property": ["Drawing of randomly displaced supercells: 3 s on 4 vCPUs (AMD EPYC).", "r²SCAN single point, 66 runs: from 8 s (66 atoms, 4 k-points) to 48 s (110 atoms, 2×2×2 k-mesh) on 16 vCPUs (AMD EPYC), summing to 18 min.", "r²SCAN single point, 2 runs (88 atoms, 2 k-points): 24 to 25 s each on 4 vCPUs (AMD EPYC).", "r²SCAN DFPT permittivity and Born charges with their ground state (22 atoms, 54 k-points, further k-points of its own for the field's response): 18 s on 16 vCPUs (AMD EPYC).", "phono3py and FourPhonon, phonon Boltzmann transport with three-phonon scattering and randomly sampled four-phonon processes, after a fit of force constants to given forces (22 atoms, 375 three-phonon q-points): 5.5 min on 16 vCPUs (AMD EPYC).", "Together these used 6.3 vCPU-hours."]}}